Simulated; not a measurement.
{"material": "A free film of monoclinic (P2₁/c) Hf0.5Zr0.5O2 with (010) faces, 6 layers of cations thick, at its crystal's own lattice, with 1 × (HCl taken up) on each face of the cell", "series": ["A free film of monoclinic (P2₁/c) Hf0.5Zr0.5O2 with (010) faces, 6 layers of cations thick, at its crystal's own lattice, with both faces ended alike. What changes is the ending.", "A free film of Hf0.5Zr0.5O2 with faces that come from the fluorite cube's {100}, 6 layers of cations thick, at its crystal's own lattice, with 1 × (HCl taken up) on each face of the cell. What changes is the phase and its face.", "A free film of a compound in the phase monoclinic (P2₁/c) with (010) faces, 6 layers of cations thick, at its crystal's own lattice, with 1 × (HCl taken up) on each face of the cell. What changes is the compound.", "A free film of monoclinic (P2₁/c) Hf0.5Zr0.5O2 with (010) faces, 6 layers of cations thick, at its crystal's own lattice, with n × (HCl taken up) on each face of the cell. What changes is the number n."], "method": "Plane-wave PAW DFT in VASP 6.6.1, with static nuclei and a 600 eV cutoff, on a neutral periodic film of Hf6Zr6O24H2Cl2 with 14 Å of vacuum and a dipole correction. It was cut from the crystal's r²SCAN+rVV10 structure (indexed on a cell of 5.107, 5.209 and 5.268 Å at 90.0°, 99.2° and 90.0°), with a face of 5.107 × 5.268 Å at 80.8°. Hf and Zr fill alternate planes, which cross the film. Energies are on a 2×2 k-mesh that is shifted off Γ. Levels are on a 2×2 one with Γ, which can miss a band's edge, and so are HSE06's energies, as differences from r²SCAN+rVV10's. One-shot HSE06 is HSE06's energy and levels on r²SCAN+rVV10's orbitals, without self-consistency. There is no vibrational energy, substrate or electrode. The learned potential PET-MAD, with an electrostatic term of ours, relaxed 846 arrangements of a face on 1 cut of the crystal, with the inside held, and then 48 whole films. It also relaxed 1 start made from the forms that like films take at another thickness or strain, in a smaller cell or in a like compound, or from its own with Hf and Zr exchanged. This film comes from such a start. With steps from PET-MAD, r²SCAN+rVV10 relaxed 5 structures, and this is the lowest that keeps the phase. The others ended +0.98, +1.00, +1.03 and +1.07 eV from it. No larger cell was searched, and no other phase unless this film or a like one fell into it. Every atom was free, with no symmetry. The other functionals' values are single points on that structure and on its crystal's. By our own marks, a film keeps its phase if at most a twentieth of its middle layers' bonds break, as few are new, and as vectors they lie within 0.42 Å of the crystal's on average. A bond that moves by over 1.2 Å counts as broken.", "known_errors": ["We have no measured energy for this sort of ending.", "The crystals' ionisation energies in HSE06, one-shot or self-consistent, against 9 from photoemission on oxides and GaN: 7% off on average (our mark is 10%), and 3 are too large in size; the changes between them are 71% off (mark 50%), and 24 of 27 go the right way. This missed our marks.", "A search with twice the effort, from another seed, found a lower form, by over 0.02 J/m², in 3 of 34 films with an ending or moved ions that keep their phase. The largest gain was 0.09 J/m², or 8% of their mean surface energy.", "The records give the forms so found, but a film with no such start may have missed as much.", "With hydrogen on the faces, the levels depend on which of several nearly tied arrangements is lowest. In 33 of our first 94 watered films with several forms, those within 0.1 eV of each other differed by over 0.5 eV in the vacuum's step, and by up to 1.9 eV, or 30% of an ionisation energy.", "In PBEsol, Quantum ESPRESSO's energies for each area differ from VASP's by 1.1% on average, in 82 of our bare films.", "On average over the 306 of our bare Hf0.5Zr0.5O2 films that had both, one-shot HSE06 differs from self-consistent HSE06 by 0.2% in the energy for each area, +0.05 eV (+0.6%) in the ionisation energy and +0.13 eV (+2.4%) in the gap."], "thickness_at_the_crystal's_density_nm": 1.56, "r²SCAN+rVV10_phase": "Of the 50 bonds that its middle has as cut, it has broken 0, and it has made 0 new. As vectors they lie 0.03 Å from the crystal's. The coordination there is 6.8. So it keeps its phase.", "energies": {"about": "The film's energy over that of its crystal and the gases, for the area of its two faces, so it's their mean. The cell takes up 2 HCl, as free molecules at 0 K.", "surface_energy_J_per_m2": {"r²SCAN+rVV10": 0.599, "r²SCAN": 0.436, "PBEsol": 0.386, "LDA": 0.456, "one-shot HSE06": 0.328, "HSE06": 0.324, "spread_as_percent_of_the_main_value": 46}, "the_compound's_usual_phase": "monoclinic (P2₁/c)", "the_film's_energy_over_that_phase's_crystal_and_the_gases_meV_per_cation": {"r²SCAN+rVV10": 165.6, "r²SCAN": 120.6, "PBEsol": 106.6, "LDA": 125.9, "one-shot HSE06": 90.5, "HSE06": 89.4}, "coverage": "3.76 × (HCl taken up) per nm²", "energy_of_the_change_from_the_bare_film_eV": {"for": "each (HCl taken up)", "r²SCAN+rVV10": -1.805, "r²SCAN": -1.705, "PBEsol": -1.675, "LDA": -1.976, "one-shot HSE06": -1.704, "HSE06": -1.71, "methods_agree_on_the_sign": "yes"}}, "r²SCAN+rVV10_stress": {"about": "The film's stress beyond its crystal's, as the mean of its two faces. It's positive where a face would shrink, and x is along the cell's first axis.", "surface_stress_N_per_m": {"xx": -0.9, "yy": -1.51, "xy": -0.92}}, "levels_eV": {"the_top's_vacuum_over_the_bottom's": {"r²SCAN+rVV10": 0.0, "r²SCAN": 0.01, "PBEsol": 0.01, "LDA": -0.02, "HSE06": -0.02}, "about_the_edges": "Against the vacuum beside each face. The film's own edges are its last filled and first empty levels, wherever in the film they lie. The crystal's edges are those of the bulk, placed by the mean potential at the middle layers' cations, so they leave out surface states and confinement.", "the_film's_own_edges": {"r²SCAN+rVV10": {"top": {"ionisation_energy": 8.47, "electron_affinity": 3.96}, "bottom": {"ionisation_energy": 8.46, "electron_affinity": 3.95}, "gap": 4.51}, "one-shot HSE06": {"top": {"ionisation_energy": 9.2, "electron_affinity": 3.51}, "bottom": {"ionisation_energy": 9.2, "electron_affinity": 3.5}, "gap": 5.7}, "HSE06": {"top": {"ionisation_energy": 9.19, "electron_affinity": 3.58}, "bottom": {"ionisation_energy": 9.21, "electron_affinity": 3.6}, "gap": 5.61}}, "the_crystal's_edges": {"r²SCAN+rVV10": {"top": {"ionisation_energy": 8.35, "electron_affinity": 4.09}, "bottom": {"ionisation_energy": 8.35, "electron_affinity": 4.08}, "gap": 4.27}, "one-shot HSE06": {"top": {"ionisation_energy": 9.08, "electron_affinity": 3.64}, "bottom": {"ionisation_energy": 9.08, "electron_affinity": 3.63}, "gap": 5.45}, "HSE06": {"top": {"ionisation_energy": 9.06, "electron_affinity": 3.71}, "bottom": {"ionisation_energy": 9.08, "electron_affinity": 3.73}, "gap": 5.35}}, "change_in_the_crystal's_ionisation_energy_from_the_bare_film_as_the_faces'_mean": {"r²SCAN+rVV10": 0.19, "one-shot HSE06": 0.19, "HSE06": 0.16, "methods_agree_on_the_sign": "yes"}}, "r²SCAN+rVV10_structure": {"about": "Coordinations are Hoppe's effective ones, with their weighted bond lengths. An anion's charge is Bader's, with its hydrogens'. A face's anions are those down to 1.2 Å under its outer layer of cations.", "space_group_within_0.05_A": "P1", "its_cut_leaves_two_like_faces": true, "the_crystal": {"coordination": 6.7, "bond_A": 2.134, "bader_charge_e": 2.66, "anions": ["4 O on 3 cations at 2.09 Å, -1.31 e", "4 O on 4 cations at 2.20 Å, -1.36 e"]}, "layers_of_cations_from_the_top": {"coordination": [5.9, 6.8, 6.8, 6.8, 6.8, 5.9], "bond_A": [2.125, 2.131, 2.132, 2.132, 2.131, 2.127], "bader_charge_e": [2.61, 2.66, 2.66, 2.66, 2.66, 2.6]}, "each_face's_anions_and_any_foreign_ones_inside": {"top": ["1 Cl on 1 cation at 2.37 Å, -0.66 e", "3 O on 3 cations at 2.09 Å, -1.29 e", "1 OH on 2 cations at 2.13 Å, -0.66 e"], "bottom": ["1 Cl on 1 cation at 2.34 Å, -0.65 e", "3 O on 3 cations at 2.09 Å, -1.29 e", "1 OH on 2 cations at 2.13 Å, -0.66 e"]}, "cell_A": [[5.107, 0.0, 0.0], [0.842, 5.201, 0.0], [0.0, 0.0, 33.5]], "fractional_positions": {"Cl": "0.7038 0.3019 0.7904; 0.2981 0.6971 0.2096", "Zr": "0.7081 0.2169 0.7208; 0.2848 0.2925 0.6480; 0.7248 0.2075 0.5702; 0.2771 0.2910 0.4927; 0.7251 0.2082 0.4147; 0.2825 0.2931 0.3367", "H": "0.1262 0.7937 0.7094; 0.8756 0.2058 0.2874", "O": "0.9357 0.8520 0.7086; 0.4644 0.5103 0.6935; 0.4667 0.0188 0.6905; 0.9536 0.3540 0.6838; 0.0726 0.6649 0.6301; 0.5546 0.9768 0.6164; 0.5589 0.4828 0.6148; 0.0738 0.1616 0.6018; 0.9297 0.8364 0.5516; 0.4467 0.5206 0.5397; 0.4469 0.0167 0.5368; 0.9240 0.3380 0.5233; 0.0704 0.6637 0.4741; 0.5536 0.9788 0.4619; 0.5522 0.4832 0.4590; 0.0751 0.1609 0.4459; 0.9310 0.8358 0.3957; 0.4408 0.5207 0.3840; 0.4461 0.0187 0.3822; 0.9224 0.3374 0.3673; 0.0414 0.6520 0.3142; 0.5339 0.9810 0.3082; 0.5342 0.4944 0.3052; 0.0662 0.1491 0.2882", "Hf": "0.7172 0.7086 0.6616; 0.2759 0.7916 0.5836; 0.7219 0.7086 0.5056; 0.2759 0.7921 0.4281; 0.7136 0.7081 0.3504; 0.2897 0.7870 0.2782"}}, "notes_on_the_results": {"doubts": ["It lies on another cut of the crystal than the one that breaks the fewest bonds, on which it ended higher or left its phase. Its cut leaves part of a rumpled layer on each face, so each of its layers here joins parts of two. Like films may lie on either cut, and a difference between them can be mainly due to that.", "The bare film that its change counts from lies on another cut of the crystal, so that change includes rearranging the film from one cut to the other."]}, "run_times": ["a crystal's r²SCAN+rVV10 relaxation in VASP, with steps from PET-MAD (12 atoms): 255 s on 16 vCPUs (AMD EPYC).", "a search of the faces with the learned potential PET-MAD, 5 runs (36 to 40 atoms): 128 to 451 s each on 16 vCPUs (AMD EPYC, Intel Xeon).", "a film's r²SCAN+rVV10 relaxation in VASP, with steps from PET-MAD, 6 runs (36 to 40 atoms): 458 to 1,654 s each on 16 vCPUs (AMD EPYC, Intel Xeon).", "relaxations with the learned potential PET-MAD, 4 runs (36 to 40 atoms): 17 to 40 s each on 8 vCPUs (AMD EPYC, Intel Xeon).", "a film's single points in VASP, in r²SCAN+rVV10, r²SCAN, PBEsol and the LDA, with Bader's charges by critic2, 2 runs (36 to 40 atoms): 569 to 613 s each on 16 vCPUs (AMD EPYC, Intel Xeon).", "a film's one-shot HSE06 single point in VASP, after one in r²SCAN+rVV10, 2 runs (36 to 40 atoms): 365 to 624 s each on 16 vCPUs (AMD EPYC).", "a film's HSE06 single point in VASP, after one in r²SCAN+rVV10, 2 runs (36 to 40 atoms): 1,974 to 3,556 s each on 32 vCPUs (AMD EPYC).", "a crystal's single points in VASP, in r²SCAN+rVV10, r²SCAN, PBEsol and the LDA, with Bader's charges by critic2 (12 atoms): 145 s on 8 vCPUs (Intel Xeon).", "a crystal's one-shot HSE06 single point in VASP, after one in r²SCAN+rVV10, 2 runs (12 atoms): 94 to 210 s each on 8 vCPUs (AMD EPYC, Intel Xeon).", "a crystal's HSE06 single point in VASP, after one in r²SCAN+rVV10 (12 atoms): 1,157 s on 16 vCPUs (AMD EPYC).", "a crystal's single points in VASP, in r²SCAN+rVV10, r²SCAN, PBEsol and the LDA, with Bader's charges by critic2 (12 atoms): 322 s on 16 vCPUs (AMD EPYC).", "a crystal's HSE06 single point in VASP, after one in r²SCAN+rVV10 (12 atoms): 929 s on 32 vCPUs (AMD EPYC).", "a molecule's r²SCAN+rVV10 relaxation in VASP, and its single points in the other functionals (2 atoms): 239 s on 16 vCPUs (AMD EPYC)."]}